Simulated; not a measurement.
{"material": "Ag(001) on ZrO₂(100) (polar orthorhombic hafnia structure)", "family": "metal films on oxides and halides", "design": {"metal": "Ag(001)", "substrate": "o-ZrO2(100)"}, "interface": "Ag(001) on ZrO₂(100) (polar orthorhombic hafnia structure)", "metal_structure": "fcc", "model": "A clean film on a clean face, at 0 K. It is strained to a common cell with at least six of its atoms to a layer, and never to a smaller one or a multiple of that, even where the two lattices match, so it usually meets the face at many different sites. The work of adhesion is the work to part them, or twice the metal's surface energy if that is less. The contact angle follows from it by the Young–Dupré equation.", "method": "r²SCAN+rVV10 with PAW at 450 eV, in the DFT code. The learned potential PET-MAD searched for the face's reconstruction and the film's placing, and DFT relaxed the lowest that it found, with the ceramic's lower half held and the film's outer layers rigid. There is no dipole correction. Each material's crystal and surface energy, and an insulator's band edges, were calculated once beforehand, and aren't among this design's timed runs.", "check_against_measurements": {"summary": "The work of adhesion was compared with published wetting, mostly read at second hand (Harding 1970, Ogino 1973, Li 1992, Gladkikh 2015, and others). Nearly all is of liquid drops, whose works were divided by 0.78, the median ratio of the liquids' measured tensions to the calculated surface energies. On 46 pairs, changes were 0.73 J/m² off, against 0.84 for predicting none, but changes of substrate alone were no better than predicting none, and Fe, Co and Ni on silica came out about 1 J/m² too low. So the least change is supported only for a change of metal. A single contact angle, fitted to all pairs, does better, at 0.60. Pairs that reacted in the laboratory were left out, though some are allowed here, such as Ti on MgO. The angle was not scored, and the height and the barrier are unchecked. Three pairs that were found later, on Y₂O₃ and BaTiO₃, were missed by 0.4 to 0.6 J/m², and leave those figures nearly as they are. Only 16 of the listed crystals were compared, so the rest are unchecked, as are films of Sb, Bi and compounds.", "properties": {"work of adhesion": {"bar": "missed, with an error in a change of 0.73 J/m² where at most 0.45 was allowed, and 73% of signs right where 80% were needed", "least_change_taken_as_resolved": "0.8 J/m²"}}, "failed": {"a work of adhesion's change between two substrates": "an error in a change of 0.68 J/m², against a bar of 0.45 and 0.60 for predicting no change"}}, "work_of_adhesion_J_per_m2": 0.69, "work_to_part_J_per_m2": 0.69, "work_to_part_before_sides_relax_J_per_m2": 0.76, "work_to_part_by_PET_MAD_J_per_m2": 0.5, "contact_angle_degrees": 118, "metal_surface_energy_J_per_m2": 1.29, "ceramic_surface_energy_mean_of_both_faces_J_per_m2": 1.82, "first_layer_above_highest_ceramic_atom_angstrom": 2.11, "first_layer_to_nearest_ceramic_atom": {"Ag–O": {"least_angstrom": 2.31, "mean_angstrom": 2.67}, "Ag–Zr": {"least_angstrom": 3.1, "mean_angstrom": 3.47}}, "in_the_top_angstrom_of_a_cell_of_the_bare_face": "2 O and 1 Zr", "area_angstrom2": 102.9, "film_principal_strains": [-0.0213, -0.0258], "angle_as_laid_between_film_shortest_in_plane_bond_and_face_shortest_repeat_degrees": 33.6, "k_mesh": [3, 3, 1], "electron_barrier_with_HSE06_edges_eV": 1.24, "ceramic_HSE06_gap_on_its_mesh_eV": 5.52, "barrier_range_over_the_middle_atoms_eV": 0.23, "barrier_definition": "The bulk's HSE06 conduction edge, lined up on the electrostatic potential at the slab's middle atoms, less the slab's r²SCAN+rVV10 Fermi level. The range is the span of those atoms' line-ups. That span is between single sites of a thin, relaxed slab, and isn't the mean's error. In 173 test designs the innermost atoms alone moved the mean by at most about 0.25 eV.", "bulk_HSE06_and_r2SCAN_edges_seconds_on_16_CPUs": 137, "crystals": ["ZrO₂ is indexed in Pca21, with a = 5.271 Å, b = 5.061 Å, c = 5.084 Å, as DFT relaxed it. It started from the Materials Project's entry mp-556605, which PET-MAD relaxed first."], "structure_relaxed_by_PET_MAD": {"cell_angstrom": [[10.123, 0.0, 0.0], [0.0, 10.169, 0.0], [0.0, 0.0, 29.553]], "elements": ["O", "O", "O", "O", "O", "O", "O", "O", "Zr", "Zr", "Zr", "Zr", "Zr", "Zr", "Zr", "Zr", "O", "O", "O", "O", "O", "O", "O", "O", "O", "O", "O", "O", "O", "O", "O", "O", "Zr", "Zr", "Zr", "Zr", "Zr", "Zr", "Zr", "Zr", "O", "O", "O", "O", "O", "O", "O", "O", "O", "O", "O", "O", "O", "O", "O", "O", "Zr", "Zr", "Zr", "Zr", "Zr", "Zr", "Zr", "Zr", "O", "O", "O", "O", "O", "O", "O", "O", "O", "O", "O", "O", "O", "O", "O", "O", "Zr", "Zr", "Zr", "Zr", "Zr", "Zr", "Zr", "Zr", "O", "O", "O", "O", "O", "O", "O", "O", "Ag", "Ag", "Ag", "Ag", "Ag", "Ag", "Ag", "Ag", "Ag", "Ag", "Ag", "Ag", "Ag", "Ag", "Ag", "Ag", "Ag", "Ag", "Ag", "Ag", "Ag", "Ag", "Ag", "Ag", "Ag", "Ag", "Ag", "Ag", "Ag", "Ag", "Ag", "Ag", "Ag", "Ag", "Ag", "Ag", "Ag", "Ag", "Ag", "Ag", "Ag", "Ag", "Ag", "Ag", "Ag", "Ag", "Ag", "Ag", "Ag", "Ag", "Ag", "Ag"], "positions_angstrom": [[5.091, 1.287, 5.5], [5.091, 6.371, 5.5], [0.03, 1.287, 5.5], [0.03, 6.371, 5.5], [2.5, 4.002, 5.714], [2.5, 9.087, 5.714], [7.562, 4.002, 5.714], [7.562, 9.087, 5.714], [1.214, 2.564, 6.45], [1.214, 7.648, 6.45], [6.276, 2.564, 6.45], [6.276, 7.648, 6.45], [3.838, 5.182, 6.616], [3.838, 0.098, 6.616], [8.9, 5.182, 6.616], [8.9, 0.098, 6.616], [2.753, 1.661, 7.29], [2.753, 6.746, 7.29], [7.814, 1.661, 7.29], [7.814, 6.746, 7.29], [0.113, 3.856, 7.591], [0.113, 8.94, 7.591], [5.174, 3.856, 7.591], [5.174, 8.94, 7.591], [0.116, 1.322, 8.09], [0.116, 6.406, 8.09], [5.177, 1.322, 8.09], [5.177, 6.406, 8.09], [2.794, 4.3, 8.458], [2.794, 9.384, 8.458], [7.855, 4.3, 8.458], [7.855, 9.384, 8.458], [3.843, 2.582, 9.055], [3.843, 7.666, 9.055], [8.905, 2.582, 9.055], [8.905, 7.666, 9.055], [1.164, 5.119, 9.337], [1.164, 0.035, 9.337], [6.225, 5.119, 9.337], [6.225, 0.035, 9.337], [2.177, 1.831, 9.902], [2.177, 6.916, 9.902], [7.238, 1.831, 9.902], [7.238, 6.916, 9.902], [4.868, 3.814, 10.425], [4.868, 8.898, 10.425], [9.93, 3.814, 10.425], [9.93, 8.898, 10.425], [4.868, 1.271, 10.615], [4.868, 6.356, 10.615], [9.93, 1.271, 10.615], [9.93, 6.356, 10.615], [2.193, 4.339, 11.15], [2.194, 9.418, 11.14], [7.255, 4.332, 11.138], [7.257, 9.412, 11.131], [1.17, 2.562, 11.659], [1.184, 7.641, 11.658], [6.229, 2.568, 11.662], [6.242, 7.648, 11.658], [3.862, 5.107, 11.96], [3.863, 0.013, 11.954], [8.923, 5.099, 11.952], [8.926, 0.007, 11.95], [2.77, 1.721, 12.611], [2.807, 6.829, 12.604], [7.822, 1.7, 12.61], [7.853, 6.808, 12.599], [0.101, 3.821, 12.975], [0.123, 8.904, 12.968], [5.155, 3.826, 12.978], [5.174, 8.906, 12.969], [0.1, 1.27, 13.438], [0.119, 6.348, 13.454], [5.153, 1.274, 13.452], [5.174, 6.35, 13.494], [2.754, 4.214, 13.801], [2.778, 9.3, 13.784], [7.792, 4.187, 13.769], [7.823, 9.267, 13.755], [3.79, 2.581, 14.375], [3.818, 7.683, 14.384], [8.868, 2.589, 14.355], [8.878, 7.661, 14.36], [1.191, 5.072, 14.615], [1.192, -0.018, 14.57], [6.25, 5.051, 14.62], [6.27, -0.008, 14.561], [2.415, 1.461, 15.362], [2.42, 6.588, 15.331], [7.552, 1.42, 15.353], [7.573, 6.501, 15.346], [5.097, 3.663, 15.556], [5.115, 8.864, 15.563], [-0.013, 3.73, 15.547], [-0.009, 8.868, 15.544], [17.967, 11.201, 17.697], [11.753, 11.972, 17.692], [9.411, 13.568, 17.771], [15.619, 12.773, 17.715], [13.265, 14.363, 17.736], [10.956, 15.919, 17.817], [8.618, 17.425, 17.782], [17.2, 15.112, 17.822], [14.878, 16.64, 17.762], [12.54, 18.216, 17.739], [10.188, 9.62, 17.769], [16.422, 18.995, 17.76], [14.09, 10.403, 17.719], [8.223, 9.264, 19.833], [12.136, 10.03, 19.828], [9.805, 11.581, 19.814], [16.022, 10.822, 19.82], [13.694, 12.364, 19.824], [11.368, 13.91, 19.857], [9.025, 15.489, 19.901], [17.596, 13.131, 19.842], [15.247, 14.7, 19.874], [12.916, 16.285, 19.878], [10.566, 17.864, 19.88], [16.8, 17.077, 19.886], [14.462, 18.637, 19.855], [17.974, 11.198, 22.015], [11.745, 11.98, 22.015], [9.409, 13.545, 22.015], [15.638, 12.762, 22.015], [13.302, 14.327, 22.015], [10.966, 15.891, 22.015], [8.63, 17.456, 22.015], [17.196, 15.109, 22.015], [14.86, 16.674, 22.015], [12.524, 18.238, 22.015], [10.188, 9.634, 22.015], [16.417, 19.02, 22.015], [14.081, 10.416, 22.015], [8.241, 9.242, 24.053], [12.134, 10.025, 24.053], [9.798, 11.589, 24.053], [16.028, 10.807, 24.053], [13.692, 12.371, 24.053], [11.356, 13.936, 24.053], [9.02, 15.5, 24.053], [17.585, 13.154, 24.053], [15.249, 14.718, 24.053], [12.913, 16.282, 24.053], [10.577, 17.847, 24.053], [16.806, 17.064, 24.053], [14.47, 18.629, 24.053]]}, "structure_relaxed_by_DFT": {"cell_angstrom": [[10.123, 0.0, 0.0], [0.0, 10.169, 0.0], [0.0, 0.0, 29.553]], "elements": ["O", "O", "O", "O", "O", "O", "O", "O", "Zr", "Zr", "Zr", "Zr", "Zr", "Zr", "Zr", "Zr", "O", "O", "O", "O", "O", "O", "O", "O", "O", "O", "O", "O", "O", "O", "O", "O", "Zr", "Zr", "Zr", "Zr", "Zr", "Zr", "Zr", "Zr", "O", "O", "O", "O", "O", "O", "O", "O", "O", "O", "O", "O", "O", "O", "O", "O", "Zr", "Zr", "Zr", "Zr", "Zr", "Zr", "Zr", "Zr", "O", "O", "O", "O", "O", "O", "O", "O", "O", "O", "O", "O", "O", "O", "O", "O", "Zr", "Zr", "Zr", "Zr", "Zr", "Zr", "Zr", "Zr", "O", "O", "O", "O", "O", "O", "O", "O", "Ag", "Ag", "Ag", "Ag", "Ag", "Ag", "Ag", "Ag", "Ag", "Ag", "Ag", "Ag", "Ag", "Ag", "Ag", "Ag", "Ag", "Ag", "Ag", "Ag", "Ag", "Ag", "Ag", "Ag", "Ag", "Ag", "Ag", "Ag", "Ag", "Ag", "Ag", "Ag", "Ag", "Ag", "Ag", "Ag", "Ag", "Ag", "Ag", "Ag", "Ag", "Ag", "Ag", "Ag", "Ag", "Ag", "Ag", "Ag", "Ag", "Ag", "Ag", "Ag"], "positions_angstrom": [[5.091, 1.287, 5.5], [5.091, 6.371, 5.5], [0.03, 1.287, 5.5], [0.03, 6.371, 5.5], [2.5, 4.002, 5.714], [2.5, 9.087, 5.714], [7.562, 4.002, 5.714], [7.562, 9.087, 5.714], [1.214, 2.564, 6.45], [1.214, 7.648, 6.45], [6.276, 2.564, 6.45], [6.276, 7.648, 6.45], [3.838, 5.182, 6.616], [3.838, 0.098, 6.616], [8.9, 5.182, 6.616], [8.9, 0.098, 6.616], [2.753, 1.661, 7.29], [2.753, 6.746, 7.29], [7.814, 1.661, 7.29], [7.814, 6.746, 7.29], [0.113, 3.856, 7.591], [0.113, 8.94, 7.591], [5.174, 3.856, 7.591], [5.174, 8.94, 7.591], [0.116, 1.322, 8.09], [0.116, 6.406, 8.09], [5.177, 1.322, 8.09], [5.177, 6.406, 8.09], [2.794, 4.3, 8.458], [2.794, 9.384, 8.458], [7.855, 4.3, 8.458], [7.855, 9.384, 8.458], [3.843, 2.582, 9.055], [3.843, 7.666, 9.055], [8.905, 2.582, 9.055], [8.905, 7.666, 9.055], [1.164, 5.119, 9.337], [1.164, 0.035, 9.337], [6.225, 5.119, 9.337], [6.225, 0.035, 9.337], [2.177, 1.831, 9.902], [2.177, 6.916, 9.902], [7.238, 1.831, 9.902], [7.238, 6.916, 9.902], [4.868, 3.814, 10.425], [4.868, 8.898, 10.425], [9.93, 3.814, 10.425], [9.93, 8.898, 10.425], [4.868, 1.271, 10.615], [4.868, 6.356, 10.615], [9.93, 1.271, 10.615], [9.93, 6.356, 10.615], [2.188, 4.357, 11.13], [2.193, 9.431, 11.11], [7.251, 4.349, 11.115], [7.253, 9.425, 11.103], [1.149, 2.573, 11.693], [1.176, 7.646, 11.696], [6.207, 2.582, 11.699], [6.23, 7.654, 11.696], [3.84, 5.134, 11.992], [3.847, 0.024, 11.976], [8.902, 5.12, 11.982], [8.909, 0.022, 11.972], [2.787, 1.767, 12.571], [2.841, 6.886, 12.568], [7.837, 1.742, 12.577], [7.886, 6.867, 12.553], [0.098, 3.85, 12.947], [0.142, 8.943, 12.941], [5.152, 3.865, 12.956], [5.193, 8.94, 12.95], [0.115, 1.299, 13.413], [0.14, 6.375, 13.429], [5.17, 1.313, 13.4], [5.203, 6.383, 13.477], [2.762, 4.277, 13.811], [2.797, 9.344, 13.761], [7.791, 4.242, 13.765], [7.836, 9.312, 13.731], [3.803, 2.619, 14.37], [3.876, 7.736, 14.416], [8.896, 2.648, 14.357], [8.906, 7.703, 14.364], [1.213, 5.144, 14.676], [1.211, 0.02, 14.58], [6.248, 5.095, 14.688], [6.303, 0.071, 14.561], [2.432, 1.503, 15.318], [2.406, 6.716, 15.282], [7.564, 1.489, 15.313], [7.591, 6.565, 15.3], [5.129, 3.616, 15.518], [5.098, 8.995, 15.535], [0.018, 3.74, 15.511], [0.006, 8.895, 15.499], [17.976, 11.156, 17.626], [11.726, 11.997, 17.593], [9.358, 13.533, 17.698], [15.629, 12.716, 17.619], [13.266, 14.349, 17.645], [10.945, 15.869, 17.699], [8.642, 17.409, 17.664], [17.174, 15.088, 17.711], [14.885, 16.623, 17.57], [12.523, 18.186, 17.61], [10.202, 9.645, 17.683], [16.446, 18.973, 17.647], [14.059, 10.379, 17.593], [8.219, 9.229, 19.72], [12.14, 10.003, 19.704], [9.805, 11.57, 19.717], [16.005, 10.79, 19.702], [13.694, 12.351, 19.702], [11.37, 13.905, 19.75], [9.008, 15.482, 19.778], [17.575, 13.122, 19.738], [15.236, 14.699, 19.754], [12.919, 16.271, 19.748], [10.568, 17.832, 19.751], [16.78, 17.062, 19.756], [14.448, 18.603, 19.713], [17.967, 11.183, 21.862], [11.737, 11.966, 21.862], [9.401, 13.53, 21.862], [15.631, 12.748, 21.862], [13.295, 14.312, 21.862], [10.959, 15.877, 21.862], [8.623, 17.441, 21.862], [17.188, 15.094, 21.862], [14.852, 16.659, 21.862], [12.516, 18.223, 21.862], [10.18, 9.619, 21.862], [16.409, 19.005, 21.862], [14.073, 10.401, 21.862], [8.233, 9.228, 23.9], [12.127, 10.01, 23.9], [9.791, 11.574, 23.9], [16.02, 10.792, 23.9], [13.684, 12.357, 23.9], [11.348, 13.921, 23.9], [9.012, 15.485, 23.9], [17.577, 13.139, 23.9], [15.241, 14.703, 23.9], [12.905, 16.268, 23.9], [10.569, 17.832, 23.9], [16.799, 17.05, 23.9], [14.463, 18.614, 23.9]]}, "run_times": ["search of a film's placings with PET-MAD (148 atoms): 85 s on 16 vCPUs (AMD EPYC).", "r²SCAN+rVV10 relaxation of a slab, 5 runs (52 to 148 atoms): 34 to 1,779 s each on 16 vCPUs (AMD EPYC, Intel Xeon).", "r²SCAN+rVV10 levels of a slab (148 atoms): 170 s on 16 vCPUs (AMD EPYC)."]}